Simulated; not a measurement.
{"formula": "CaSnSiS4", "space_group": "P2_1/m", "property": "band gap", "method": {"name": "HSE06, without phonons or spin–orbit coupling, but for the values that name the coupling", "program": "dft", "known_error": "In our tests on 150 semiconductors to which it gave 1 to 4 eV, HSE06 missed the measured gap by 0.3 eV on average, and was up to about 1 eV too narrow in ionic ones."}, "notes": ["HSE06's band edges were sought on its k-mesh, at points where the ground state's bands lie at or near their edges, and where its own levels pointed to a narrower gap. So a place that symmetry doesn't fix is usually taken from those bands, and is only rough.", "The change that spin–orbit coupling makes to the gap is from HSE06 made self-consistent with it.", "Coordinates of k are in the reciprocal axes of the conventional cell."], "values": {"band_gap_eV": 2.57, "gap_type": "indirect", "valence_top_at": "near k = (0, 0.33, 0.5)", "conduction_bottom_at": "Γ", "least_direct_gap_eV": 2.72, "least_direct_gap_at": "Γ", "band_gap_with_spin_orbit_eV": 2.54, "least_direct_gap_with_spin_orbit_eV": 2.69}, "structure": {"cell": {"a": 6.584, "b": 6.489, "c": 7.875, "beta": 107.93}, "sites": [["Ca", "2e", 0.2401, 0.25, 0.068], ["Sn", "2e", 0.2404, 0.25, 0.5967], ["Si", "2e", 0.7642, 0.25, 0.1938], ["S", "2e", 0.5883, 0.25, 0.3727], ["S", "2e", 0.589, 0.25, 0.9178], ["S", "4f", 0.0176, 0.0027, 0.7567]], "relaxed_in": "r²SCAN+rVV10", "starting_structure": "a calculated one from the Alexandria database"}, "ground_state": {"method": "r²SCAN+rVV10", "program": "dft", "energy_above_hull_meV_per_atom": 55, "band_gap_eV": 2.14, "band_gap_with_spin_orbit_eV": 2.11, "magnetic_order": "none"}, "run_times": {"this_property": ["HSE06 single point with band energies (14 atoms, 30 k-points, bands at 5 k-points): 24 s on 16 vCPUs (AMD EPYC).", "HSE06 single point (14 atoms, 18 k-points): 10 s on 16 vCPUs (AMD EPYC).", "HSE06+SOC single point (14 atoms, 18 k-points): 62 s on 16 vCPUs (AMD EPYC).", "Together these used 26 vCPU-minutes."]}}